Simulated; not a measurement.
{"formula": "AlTe2", "space_group": "C2/m", "property": "one free layer's structure and bands, and the energy to peel it off the crystal", "method": {"name": "r²SCAN+rVV10, with HSE06 for the gap that is marked so", "program": "dft", "known_error": "In our tests its exfoliation energies lay within the wide scatter of measurements for three crystals and 35% under the one measurement for a fourth, the gaps of 11 monolayers were on average a fifth narrower than tunnelling spectra give on a substrate (which itself narrows them), and the ionisation energies of three dichalcogenides were within 0.15 eV of the usual values on a substrate, so that with the narrow gaps their affinities came out 0.4 to 0.6 eV too large, while wide-gap BN's ionisation energy was 1.5 eV too small. Those tests were all without HSE06."}, "notes": ["Energies are for each Å² that the layer has in the crystal.", "Here k is in the reciprocal vectors of the layer's cell.", "The layer's other figures leave out spin–orbit coupling.", "The shortest contact between the crystal's layers is Te–Te.", "The layer was relaxed with about 14 Å of vacuum between its images, keeping its symmetry, and wasn't tested for distortions or unstable vibrations. Its cell is converged to about 0.3% by its stress, with any steps made between relaxations in fixed cells.", "The space group and the ground state are the bulk crystal's, as are the sizes of the errors in the later notes, though their warnings about the method hold for the layer too."], "caution": "Some of these results are doubtful; see the notes after them.", "structure": {"free_layer": {"layer_group_in_its_standard_setting": "c2/m11", "cell": {"a": 3.957, "b": 7.962, "gamma": 104.39}, "columns": ["element", "x", "y", "height_Å"], "atoms": [["Al", 0.1781, 0.3562, -0.73], ["Al", 0.8219, 0.6438, 0.73], ["Te", 0.7825, 0.5649, -1.835], ["Te", 0.5577, 0.1155, -1.079], ["Te", 0.4423, 0.8845, 1.079], ["Te", 0.2175, 0.435, 1.835]], "relaxed_in": "r²SCAN+rVV10"}, "bulk_crystal": {"cell": {"a": 12.864, "b": 3.939, "c": 8.953, "beta": 126.19}, "sites": [["Al", "4i", 0.1095, 0, 0.3616], ["Te", "4i", 0.3205, 0, 0.3749], ["Te", "4i", 0.5492, 0, 0.8961]], "relaxed_in": "r²SCAN+rVV10", "starting_structure": "a calculated one from the Alexandria database"}}, "values": {"exfoliation_energy_meV_per_Å2": 14.8, "exfoliation_energy_meV_per_atom": 71, "exfoliation_energy_without_relaxing_the_layer_meV_per_Å2": 22.6, "exfoliation_energy_from_a_better_stacking_meV_per_Å2": 18.3, "layer_band_gap_eV": 0.99, "layer_gap_is_direct": null, "layer_least_direct_gap_eV": 1.04, "layer_least_direct_gap_at": "a point near k = (0, 0.19)", "layer_band_gap_hse06_eV": 1.34, "layer_band_gap_with_spin_orbit_eV": 0.97, "layer_ionisation_energy_eV": 4.86, "layer_electron_affinity_eV": 3.87, "layer_magnetic_order": "none", "layer_thickness_between_outermost_nuclei_Å": 3.67, "layer_strain_when_freed_percent": {"least": 0.4, "greatest": 5.4}, "layer_spacing_in_the_crystal_Å": 6.35, "shortest_contact_between_layers_Å": 3.67}, "ground_state": {"method": "r²SCAN+rVV10", "program": "dft", "energy_above_hull_meV_per_atom": 99, "magnetic_order": "none"}, "notes_on_the_results": {"notes": ["By an estimate from runs of rigid layers, the crystal would gain 3.5 meV/Å² by sliding its layers to another stacking.", "The layer's gap comes out indirect, with its valence top at Γ and its conduction bottom at a point near k = (0, 0.22), but by under 0.1 eV, too little for the method to settle.", "In HSE06, by the DFT code, at the same positions and without spin–orbit coupling, the layer's gap is 1.34 eV, direct or nearly so. The crystal's gap in HSE06 is 0.86 eV.", "In the DFT code's r²SCAN+rVV10, the layer's gap is 0.97 eV with spin–orbit coupling and 0.99 eV without.", "The remaining notes are on the crystal's structure and ground state.", "The crystal's relaxation moved far from the starting structure.", "In r²SCAN+rVV10, a gap as narrow as this crystal's is often half the real one, or less."]}, "run_times": {"this_property": ["r²SCAN+rVV10 single point, 22 runs (6 atoms): from 11 s to 19 s (both of those: 192 k-points) on 4 vCPUs (AMD EPYC), summing to 5.5 min.", "r²SCAN+rVV10 single point, 30 runs (6 atoms, 192 k-points): 5 to 9 s each on 16 vCPUs (AMD EPYC), summing to 3.3 min.", "r²SCAN+rVV10 relaxation in a fixed cell, 7 runs (6 atoms, 32 k-points, cell with vacuum): from 8 s (8 steps) to 13 s (7 steps) on 16 vCPUs (AMD EPYC), summing to 70 s.", "r²SCAN+rVV10 single point with band energies, 2 runs (6 atoms, 32 k-points, bands at 89 k-points, cell with vacuum): 7 to 12 s each on 16 vCPUs (AMD EPYC).", "r²SCAN+rVV10 single point with band energies, 2 runs (6 atoms, 32 k-points, bands at 30 k-points, cell with vacuum): 22 to 23 s each on 4 vCPUs (AMD EPYC).", "HSE06 single point with band energies (6 atoms, 40 k-points, bands at 4 k-points, cell with vacuum): 18 s on 32 vCPUs (AMD EPYC).", "HSE06 single point with band energies (6 atoms, 81 k-points, bands at 11 k-points): 15 s on 16 vCPUs (AMD EPYC).", "r²SCAN+rVV10+SOC single point with band energies (6 atoms, 40 k-points, bands at 12 k-points, cell with vacuum): 12 s on 16 vCPUs (AMD EPYC).", "Together these used 2.0 vCPU-hours."]}}